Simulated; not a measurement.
{"formula": "Cs3Y3HfS8", "space_group": "R-3m", "property": "orbital make-up of the electronic states", "method": {"name": "r²SCAN+rVV10, with Löwdin's projections of the states", "program": "our DFT code", "known_error": "In our tests on 61 crystals, our DFT code and VASP agreed within 0.05 eV on a centre and 1 point on a share nine times in ten, but another choice of orbitals often changes a share by 10 to 60% of itself, and typically moves a centre by 0.1 eV, or by 0.3 for an early metal's d and 0.7 for a metal's p."}, "notes": ["Our DFT code projects the states on free atoms' orbitals, made orthogonal by Löwdin's method, and our own script averages over energy, so counts and shares are approximate.", "A shell's centre is the mean energy of the middle 80% of its filled states, over all its element's atoms, and its marks are the means around their 10% and 90% points. Its count includes its share of the bonds, so a formally empty shell has one too.", "Energies are from the valence-band top, and states are counted down to −17 eV. A shell may have gaps between its marks, so its centre is a mean and needn't be a level. Weight in a distant band can pull a mark far out, and the centre too.", "The shares of the highest filled and the lowest empty state are means over any states that are degenerate with them. Those within 0.3 eV can differ, since a flatter band nearby can outweigh that state.", "The rest of the states lies in shells that aren't named, such as most elements' outer s, or in no orbital, as between the atoms. Most metals' empty p shells aren't projected on, so their neighbours' counts and shares take in part of that weight.", "The empty d shell of Cs isn't projected on, so the other atoms' shares take in part of that weight.", "The d shell of Y is wide enough to take in part of the neighbours' states, so its weight in the filled states can be too high.", "These states are calculated without spin–orbit coupling, which would split Cs 5p and Hf 5d.", "The remaining notes are on the crystal's structure and ground state.", "The gap in r²SCAN+rVV10 is typically 20 to 30% too narrow, by our tests."], "structure": {"cell": {"a": 7.907, "c": 24.449}, "sites": [["Cs", "9d", 0.5, 0, 0.5], ["Y", "9e", 0.5, 0, 0], ["Hf", "3a", 0, 0, 0], ["S", "6c", 0, 0, 0.2727], ["S", "18h", 0.1571, 0.8429, 0.0586]], "relaxed_in": "r²SCAN+rVV10", "starting_structure": "a calculated one from the Alexandria database"}, "values": {"filled_shells": {"Cs 5p": {"electrons_per_atom": 6.0, "centre_eV": -7.91, "lower_mark_eV": -8.5, "upper_mark_eV": -7.5}, "Y 4d": {"electrons_per_atom": 1.7, "centre_eV": null, "lower_mark_eV": null, "upper_mark_eV": -1.1}, "Hf 5d": {"electrons_per_atom": 2.5, "centre_eV": null, "lower_mark_eV": null, "upper_mark_eV": -1.6}, "S 3p": {"electrons_per_atom": 4.9, "centre_eV": -1.58, "lower_mark_eV": -2.8, "upper_mark_eV": -0.5}}, "shares_within_0.3_eV_of_the_valence_band_top_percent": {"S 3p": 95, "Y 4d": 1, "the rest": 3}, "shares_within_0.3_eV_of_the_conduction_band_bottom_percent": {"Y 4d": 40, "Hf 5d": 30, "S 3p": 10, "the rest": 20}, "shares_of_the_highest_filled_state_percent": {"S 3p": 98, "the rest": 2}, "shares_of_the_lowest_empty_state_percent": {"Y 4d": 40, "Hf 5d": 29, "S 3p": 8, "the rest": 23}}, "ground_state": {"method": "r²SCAN+rVV10", "program": "our DFT code", "energy_above_hull_meV_per_atom": 5, "magnetic_order": "none"}, "notes_on_the_results": {"notes": ["Part of Y 4d lies far down, among the s bands, which pull its lower mark down to −11.3 eV, and can pull its centre too, which comes out at −2.97 eV, so neither is given as a value.", "Part of Hf 5d lies far down, among the s bands, which pull its lower mark down to −10.8 eV, and can pull its centre too, which comes out at −3.08 eV, so neither is given as a value.", "The highest energy at which Cs 5p holds most of the states is −7.47 eV, and the next band begins 3.75 eV above that."]}, "run_times": {"this_property": ["Our DFT code, r²SCAN+rVV10 single point with density of states (15 atoms, 4×4×4 k-mesh, 9×9×9 k-mesh for the density of states): 49 s on 16 vCPUs (Intel Xeon)."]}}